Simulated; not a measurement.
{"material": "AgZn with Cu on 2 of 10 Ag sites and Bi on 2 of 10 Zn sites", "family": "alloyed compounds of solder joints and wire bonds", "design": {"compound": "AgZn", "pad_additive": "Cu", "pad_percent": 20, "solder_additive": "Bi", "solder_percent": 20}, "formula": "Ag4CuZn4Bi", "started_from": "a measured structure of the plain compound (Wyckoff, Crystal Structures, volume 1, 1963; Crystallography Open Database 9008800)", "space_group_of_that_start": "Pm-3m", "method": "r²SCAN, at 0 K, with the cell and atoms relaxed and without spin–orbit coupling", "check_against_measurements": {"summary": "For plain compounds the change of volume passed its check against diffraction, where differences between two missed by 1.6 percentage points (root mean square, 106 crystals), or 2.1 for those of Fe and Co (19). So did an additive's effect on it in alloys without Fe or Co, missing by 0.8 in 10 series. The heat was compared with calorimetry on 52 crystals, and on 11 additions, whose effects it missed by 3.7 kJ for each mole of atoms, against a bar of 2.5, and the energy above rivals is unchecked.", "properties": {"change of volume": {"bar": "missed, with an error in an additive's effect of 1.01 percentage points in alloys with Fe or Co, the only ones that missed, against a bar of 1 and 1.7 for predicting no change", "least_change_taken_as_resolved": "2.2 percentage points"}, "heat of reaction": {"bar": "missed, with an error in a change of 11 kJ for each mole of atoms, against a bar of 8 and 27 for predicting no change", "least_change_taken_as_resolved": "11.1 kJ/mol of atoms"}}}, "warnings": "The compound is in the lowest of the ordered structures that were tried, which isn't always the one that is known, and it may form only when hot or under pressure. Most measured compounds of Cu, Ni, Fe and Co give out more heat than is calculated, so a positive heat needn't mean that one doesn't form. The rivals are the elements and a list of binary compounds, calculated in the same way, with no solid solutions or ternary compounds. Phonons aren't tested.", "volume_change_on_forming_from_the_solid_elements_percent": -2.62, "heat_of_formation_kJ_per_mole_of_atoms": 4.51, "energy_above_its_rivals_kJ_per_mole_of_atoms": 9.07, "rivals_lowest_mixture_by_shares_of_the_atoms": {"Ag": 0.16, "Bi": 0.1, "AgZn": 0.48, "Cu5Zn8": 0.26}, "largest_move_of_an_atom_on_relaxing_angstrom": 1.53, "largest_strain_of_the_cells_shape_percent": 21.4, "passes_the_test_of_stability": false, "test_of_stability": "On relaxing, no atom moves by over 0.6 Å and the cell's shape strains by at most 12%. The crystal also lies at most 5 kJ for each mole of atoms above its rivals, or, if the compound without additives already lies above its own rivals, at most 5 kJ more than that.", "volume_cubic_angstrom_per_atom": 17.058, "density_g_per_cm3": 9.399, "structure_before_relaxing": {"cell_angstrom": [[7.2565, 0.0, 0.0], [-2.9026, 6.6507, 0.0], [-1.4513, -0.6334, 7.0816]], "symbols": ["Ag", "Bi", "Ag", "Bi", "Ag", "Zn", "Cu", "Zn", "Ag", "Zn", "Ag", "Zn", "Ag", "Zn", "Ag", "Zn", "Cu", "Zn", "Ag", "Zn"], "fractional_positions": [[0.0, 0.0, 0.0], [0.75, 0.2, 0.85], [0.0, 0.2, 0.6], [0.75, 0.4, 0.45], [0.5, 0.0, 0.5], [0.25, 0.2, 0.35], [-0.0, 0.4, 0.2], [0.75, 0.6, 0.05], [0.5, 0.2, 0.1], [0.25, 0.4, 0.95], [0.0, 0.6, 0.8], [0.75, 0.8, 0.65], [0.5, 0.4, 0.7], [0.25, 0.6, 0.55], [-0.0, 0.8, 0.4], [0.75, 0.0, 0.25], [0.5, 0.6, 0.3], [0.25, 0.8, 0.15], [0.5, 0.8, 0.9], [0.25, 0.0, 0.75]]}, "structure_after_relaxing": {"cell_angstrom": [[6.9199, -1.0603, -0.0217], [-3.7258, 7.951, 0.0382], [-1.2941, -0.5028, 6.6818]], "symbols": ["Ag", "Bi", "Ag", "Bi", "Ag", "Zn", "Cu", "Zn", "Ag", "Zn", "Ag", "Zn", "Ag", "Zn", "Ag", "Zn", "Cu", "Zn", "Ag", "Zn"], "fractional_positions": [[-0.01293, 0.05194, -0.00656], [0.75017, 0.27972, 0.90221], [-0.00137, 0.22175, 0.61912], [0.75666, 0.39451, 0.3684], [0.47819, -0.03178, 0.54012], [0.25626, 0.16297, 0.36782], [0.10557, 0.3462, 0.26312], [0.76811, 0.66558, 0.01327], [0.35332, -0.00916, 0.11031], [0.31061, 0.40925, 0.9797], [0.0356, 0.69687, 0.76529], [0.75525, 0.83281, 0.63386], [0.50565, 0.4574, 0.65919], [0.26585, 0.6043, 0.54117], [-0.00071, 0.80557, 0.37574], [0.75071, -0.01611, 0.28231], [0.52504, 0.6322, 0.29112], [0.16799, 0.64216, 0.14959], [0.49007, 0.78503, 0.91283], [0.24011, 0.06881, 0.73148]]}, "additives_sites": "One ordered arrangement, the lowest that the learned potential PET-MAD found on relaxing candidates. It also gave the starting volume.", "run_times": ["search of arrangements with the learned potential PET-MAD (20 atoms): 62 s on 16 vCPUs (Intel Xeon).", "r²SCAN relaxation of the cell, 4 runs (20 atoms): 4,792 to 5,076 s each on 16 vCPUs (AMD EPYC, Intel Xeon).", "r²SCAN bands in the DFT code (20 atoms): 348 s on 16 vCPUs (Intel Xeon)."]}